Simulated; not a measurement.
{"formula": "FeTeSe", "space_group": "Pmn2_1", "property": "band gap", "method": {"name": "HSE06, without phonons or spin–orbit coupling", "program": "dft", "known_error": "In our tests HSE06 left no gap in two magnets that are measured to have one of about 1 eV or more."}, "notes": ["The calculation keeps the crystal's symmetry, so it could miss a gap that needs orbitals or charges to order, or atoms to pair.", "The remaining notes are on the crystal's structure and ground state.", "Without a U, r²SCAN can turn an insulating sulfide or selenide with moments into a metal, as r²SCAN did GaV₄S₈ in our tests, though most such metals had no gap in HSE06 either.", "r²SCAN can give a metal moments that are too large, or that the real one lacks, and can choose the wrong order."], "values": {"band_gap_eV": 0.0}, "structure": {"cell": {"a": 3.887, "b": 6.415, "c": 5.379}, "sites": [["Fe", "2a", 0, 0.2335, 0], ["Te", "2a", 0, 0.6256, 0.1841], ["Se", "2a", 0, 0.8793, 0.7942]], "relaxed_in": "r²SCAN", "starting_structure": "a calculated one from the Open Quantum Materials Database"}, "ground_state": {"method": "r²SCAN", "program": "dft", "energy_above_hull_meV_per_atom": 111, "band_gap_eV": 0.0, "band_gap_with_spin_orbit_eV": 0.0, "magnetic_order": "antiferromagnetic"}, "run_times": {"this_property": ["HSE06 single point with band energies, 2 runs (6 atoms, 128 k-points, spin-polarised): 94 s (bands at 8 k-points) and 2.6 min (bands at 9 k-points) on 16 vCPUs (Intel Xeon).", "PBEsol+U single point, 2 runs (6 atoms, 24 k-points, spin-polarised): 10 to 11 s each on 4 vCPUs (Intel Xeon).", "PBEsol+U search for the lowest filling of the orbitals (6 atoms, 24 k-points, spin-polarised, light settings): 28 s on 4 vCPUs (Intel Xeon).", "Together these used 71 vCPU-minutes."]}}